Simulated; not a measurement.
{"formula": "Ba2AgGe", "space_group": "P2_1/m", "property": "Bader charges", "method": {"name": "r²SCAN, with Bader's analysis of the density", "program": "our DFT code", "known_error": "In our tests on over 100 crystals, our DFT code's and VASP's mean charges of an element differed by 0.01 e in the median, and by about 0.3 e at most, in perchlorates, where our DFT code's match a calculation with all the electrons."}, "notes": ["A Bader charge is not an oxidation state: in a salt it's usually smaller, and in an alloy it also counts how the atoms share the space.", "Our own script averages the atoms' charges, and gives any maximum of the density on a bond between two like atoms of a non-metal or metalloid to those atoms.", "Electrons between the atoms, as in an electride, count as an atom's unless the density has a maximum there."], "structure": {"cell": {"a": 6.617, "b": 4.827, "c": 9.357, "beta": 110.03}, "sites": [["Ba", "2e", 0.2036, 0.25, 0.4314], ["Ba", "2e", 0.7114, 0.25, 0.9271], ["Ag", "2e", 0.6762, 0.25, 0.2733], ["Ge", "2e", 0.15, 0.25, 0.7836]], "relaxed_in": "r²SCAN", "starting_structure": "a calculated one from the Alexandria database"}, "values": {"mean_charges_e": {"Ba": 1.16, "Ag": -0.89, "Ge": -1.43}, "mean_basin_volumes_Å3": {"Ba": 32.8, "Ag": 35.2, "Ge": 39.6}}, "ground_state": {"method": "r²SCAN", "program": "our DFT code", "energy_above_hull_meV_per_atom": 78, "magnetic_order": "none"}, "run_times": {"this_property": ["Our DFT code, r²SCAN single point with Bader charges (8 atoms, 324 k-points): 15 s on 16 vCPUs (AMD EPYC)."]}}